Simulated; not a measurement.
{"formula": "AgZn2InS4", "space_group": "I-42m", "property": "refractive index and optical absorption", "method": {"name": "r²SCAN by independent particles, moved to HSE06's gap, without excitons, local fields, phonons or spin–orbit coupling", "program": "dft", "known_error": "In our tests on 54 crystals with direct gaps over 1.2 eV, it missed the refractive index measured below the gap by 3% on average, while Abbe numbers were about a quarter too high, and absorption near the edge was often only half the measured."}, "notes": ["The onsets share the error of HSE06's gap. In our tests on 80 compounds of Cu or Ag, HSE06 missed the measured gap by 0.35 eV on average, and was usually too narrow.", "The remaining notes are on the crystal's structure and ground state.", "r²SCAN puts Cu's and Ag's filled d levels too high, so such a compound's gap is typically 0.6 to 1.1 eV too narrow, and can close."], "structure": {"cell": {"a": 5.587, "c": 11.234}, "sites": [["Ag", "2a", 0, 0, 0], ["Zn", "4d", 0, 0.5, 0.25], ["In", "2b", 0, 0, 0.5], ["S", "8i", 0.2455, 0.2455, 0.3636]], "relaxed_in": "r²SCAN", "starting_structure": "a calculated one, made by putting other elements into a structure from the Materials Project or the Crystallography Open Database and relaxing it with the learned potential PET-OMat"}, "values": {"refractive_index_at_long_wavelengths": 2.38, "electronic_permittivity": 5.67, "refractive_index_at_589_nm": 2.58, "refractive_index_at_589_nm_by_polarisation": {"across c": 2.59, "along c": 2.58}, "birefringence_at_long_wavelengths": 0.019, "birefringence_at_589_nm": 0.012, "abbe_number": null, "onset_of_direct_absorption_at_1_per_μm_eV": 2.22, "onset_above_band_gap_eV": 0.04, "onset_of_direct_absorption_at_10_per_μm_eV": 3.46, "direct_absorption_at_589_nm_per_μm": 0, "efficiency_of_an_ideal_solar_cell_0.5_μm_thick_by_direct_absorption_percent": 17.4}, "ground_state": {"method": "r²SCAN", "program": "dft", "energy_above_hull_meV_per_atom": 18, "magnetic_order": "none"}, "notes_on_the_results": {"notes": ["Every transition is moved up by 0.66 eV, which makes the least direct gap 2.18 eV, as in HSE06. That is also its band gap.", "The transition across r²SCAN's least direct gap, at Γ, is allowed: its Kane energy 2|p|²/m is 4.4 eV, as a mean over polarisations (6.6 across c and 0.00 along c). That is summed over the 2 transitions within about 0.03 eV of the lowest.", "Some polarisation reaches 1 per μm at 2.20 eV, and at 2.36 eV all of them do, a spread of 0.16 eV. By axis, it is first reached at 2.20 eV across c and 2.36 eV along c.", "Up to 9 eV, the mean ε₂, smoothed, has peaks of 3.6 at 4.1 eV, 7.4 at 5.9 eV, 9.0 at 7.0 eV and 8.8 at 8.0 eV.", "The mean index rises by 0.1377 from 656 to 486 nm, for an Abbe number of 11.5, which doesn't count, since the crystal absorbs at or near those wavelengths.", "Sunlight (AM1.5G) offers 11.0 mA/cm² above the band gap of 2.18 eV, of which a film 500 nm thick on a mirror, with no reflection at its front, absorbs 10.1. With only the radiative loss of a perfect absorber with that gap, a film's efficiency would be 17.4%."]}, "run_times": {"this_property": ["HSE06 single point (8 atoms, 75 k-points): 21 s on 16 vCPUs (AMD EPYC).", "r²SCAN single point with independent-particle optics, 2 runs (8 atoms, 5×5×5 k-mesh): 9 s (1 k-point for the optics, 14 empty bands) and 54 s (34 empty bands) on 4 vCPUs (AMD EPYC).", "Together these used 9.8 vCPU-minutes."]}}